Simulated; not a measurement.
{"formula": "Sc2PtGe", "space_group": "P2_1/m", "property": "electric field gradients and quadrupole couplings", "method": {"name": "r²SCAN", "program": "dft", "known_error": "These runs use's own PAW data, which differ from the ground state's."}, "notes": ["The gradients are for atoms at rest. Vzz is the tensor's principal value of largest size. A coupling is the size of eQVzz/h, for the isotope's tabulated quadrupole moment Q (Stone, IAEA, INDC(NDS)-0833, 2021). A site's number counts its element's sites in the structure's order.", "Spin–orbit coupling is left out, which can move the gradients at and beside Pt. In our tests it moved some heavy elements' by next to nothing, and Bi's in Bi₂Se₃ by over half.", "We haven't compared a gradient at Pt with measurement, so the known error doesn't cover it."], "caution": "Some of these results are doubtful; see the notes after them.", "structure": {"cell": {"a": 5.446, "b": 4.182, "c": 7.156, "beta": 110.39}, "sites": [["Sc", "2e", 0.2041, 0.25, 0.4401], ["Sc", "2e", 0.2291, 0.25, 0.9139], ["Pt", "2e", 0.6489, 0.25, 0.2922], ["Ge", "2e", 0.6855, 0.25, 0.7912]], "relaxed_in": "r²SCAN", "starting_structure": "a calculated one from the Open Quantum Materials Database"}, "values": {"sites": {"Sc1": {"Vzz_1e21_V_per_m2": 1.24, "asymmetry": 0.56, "isotope": "45Sc", "quadrupole_coupling_size_MHz": 6.59, "highest_NQR_line_MHz": 1.36}, "Sc2": {"Vzz_1e21_V_per_m2": 0.32, "asymmetry": 0.01, "isotope": "45Sc", "quadrupole_coupling_size_MHz": 1.68, "highest_NQR_line_MHz": 0.361}, "Pt": {"Vzz_1e21_V_per_m2": 34.2, "asymmetry": 0.03, "Vzz_axis": "along c"}, "Ge": {"Vzz_1e21_V_per_m2": 5.39, "asymmetry": 0.61, "isotope": "73Ge", "quadrupole_coupling_size_MHz": 25.5, "highest_NQR_line_MHz": 4.13}}}, "ground_state": {"method": "r²SCAN", "program": "dft", "energy_above_hull_meV_per_atom": 0, "magnetic_order": "none"}, "notes_on_the_results": {"notes": ["By Löwdin's projections in the DFT code, Pt's d orbitals hold 8.97 electrons, and dxy + dx²−y² − (dxz + dyz)/2 − dz² is −0.07, with z along the axis of Vzz. These counts move charge from anions to cations, so they compare only between sites with like neighbours, and to about 0.03 electron. A positive imbalance makes Vzz more positive, but uneven p orbitals, which aren't counted, often outweigh it.", "The gradient at Pt is what is left of large parts that cancel.", "At Sc1, Sc2 and Ge, a coarser mesh of k-points may change the gradient by up to a quarter, or by 0.04 × 10²¹ V/m² where it is small."]}, "run_times": {"this_property": ["r²SCAN single point with electric field gradients (8 atoms, 2,600 k-points): 51 s on 16 vCPUs (Intel Xeon).", "r²SCAN single point with electric field gradients on a coarser k-mesh as a check (8 atoms, 1,260 k-points): 98 s on 4 vCPUs (Intel Xeon).", "r²SCAN single point (8 atoms, 560 k-points): 11 s on 16 vCPUs (AMD EPYC).", "Together these used 23 vCPU-minutes."]}}